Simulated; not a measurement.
{"formula": "GaAs", "space_group": "F-43m", "property": "the optical frequencies, with the atoms that move in each", "method": {"name": "lattice dynamics at Γ, starting from the crystal as relaxed in HSEsol", "program": "our DFT code", "run_in": "HSEsol", "as_run": ["Our DFT code calculated the vibrations at Γ by perturbation theory in HSEsol, for the relaxed crystal."], "in_general": "The harmonic frequencies at the zone centre of the primitive cell are calculated in the ground state's own method and magnetic order, for a metal or an insulator. They leave out the longitudinal shift, anharmonicity and the rest of the zone, so they can't show that a crystal is stable. Against 15 or more crystals' measurements, r²SCAN's and HSE06's highest frequency was typically 2 or 3% off, more if soft. Our DFT code gives the force constants, or VASP the forces on displaced atoms, from which our own scripts take them. The scripts impose the crystal's symmetry and the acoustic sum rule, and find the modes."}, "notes": ["Our DFT code calculated the vibrations at Γ by perturbation theory in HSEsol, for the relaxed crystal."], "values": {"lowest_optical_vibration_at_Γ_in_cm⁻¹": 275, "highest_vibration_at_Γ_without_the_longitudinal_shift_in_cm⁻¹": 275}, "structure": {"cell": {"a": 5.629}, "sites": [["Ga", "4a", 0, 0, 0], ["As", "4c", 0.25, 0.25, 0.25]], "relaxed_in": "HSEsol", "starting_structure": "a measured one from the Crystallography Open Database"}, "notes_on_the_results": {"notes": ["Optical vibrations at Γ in cm⁻¹: 275 (×3). Its kinetic energy is 52% Ga and 48% As. In a polar crystal these are the transverse frequencies.", "Each element's frequency in cm⁻¹, if one of its atoms moved in every primitive cell, all in step, with the other atoms held, as a root mean square over sites and directions: Ga 198 and As 191. That leaves out the forces between an atom and its own copies, the nearest 4.0 Å away, so an atom that moved alone could be far faster. The root mean square of all the frequencies at Γ, with the three acoustic ones as zero, is 194 cm⁻¹."]}, "run_times": {"this_calculation": ["Our DFT code, HSEsol DFPT Γ-point phonons with their ground state (2 atoms, 8×8×8 k-mesh): 55 s on 16 vCPUs (Intel Xeon)."]}}